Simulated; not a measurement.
{"formula": "Na2Ca3B5O8(SO4)2(OH)2Cl", "space_group": "C2/c", "property": "point defect", "of": {"defect": "Si on B's site", "site": ["B", "8f", 0.1658, 0.0137, 0.8175]}, "method": {"name": "HSE06 supercell at one k-point, with the atoms held where r²SCAN left them after a search in PBEsol, and corrected for its size", "program": "VASP 6.6.1, with our DFT code for the band gap and the permittivities, and pydefect 0.10.1 for the correction"}, "notes": ["Only the nearest neighbours are listed, so longer bonds may be left out.", "The remaining notes are on the crystal's structure and ground state.", "The gap in r²SCAN is typically 20 to 30% too narrow, by our tests."], "caution": "Some of these results are doubtful; see the notes after them.", "structure": {"cell": {"a": 10.088, "b": 7.825, "c": 18.704, "beta": 92.82}, "sites": [["Na", "8f", 0.157, 0.2775, 0.0764], ["Ca", "4e", 0, 0.3928, 0.25], ["Ca", "8f", 0.0879, 0.2595, 0.5975], ["H", "8f", 0.1523, 0.0551, 0.423], ["B", "4e", 0, 0.8067, 0.25], ["B", "8f", 0.1658, 0.0137, 0.8175], ["B", "8f", 0.2397, 0.2694, 0.7496], ["S", "8f", 0.1376, 0.477, 0.4223], ["Cl", "4a", 0, 0, 0], ["O", "8f", 0.0128, 0.4548, 0.3759], ["O", "8f", 0.0397, 0.1017, 0.8151], ["O", "8f", 0.1105, 0.3114, 0.7297], ["O", "8f", 0.1352, 0.345, 0.9499], ["O", "8f", 0.1383, 0.3542, 0.4809], ["O", "8f", 0.154, 0.1425, 0.2725], ["O", "8f", 0.22, 0.0338, 0.3891], ["O", "8f", 0.2291, 0.3709, 0.2096], ["O", "8f", 0.2471, 0.0446, 0.6223]], "relaxed_in": "r²SCAN", "starting_structure": "a calculated one from the Materials Project"}, "values": {"host_band_gap_eV": 7.51, "stable_charges": [1, -1], "transition_levels": [{"charges": "+1/-1", "above_valence_band_eV": 5.67, "below_conduction_band_eV": 1.84}]}, "ground_state": {"method": "r²SCAN", "program": "our DFT code", "energy_above_hull_meV_per_atom": 0, "magnetic_order": "none"}, "notes_on_the_results": {"notes": ["Charges from +1 to −1 were calculated, in a supercell of 198 atoms whose images lie 10.1 Å apart. There, at one mean-value k-point, away from Γ, VASP relaxed 14 defect structures with PBEsol, and then, with r²SCAN, the best at each charge that the defect held. A relaxation stops, often at its first step in the second functional, once it is predicted to gain under 4 meV more in the first or 8 meV in the second, and that gain is counted. One that runs out of steps may have up to 50 meV left. The size correction (after Kumagai and Oba) uses a static permittivity of 6.8 to 7.9 by axis. Of three sites it is on the one that is lowest at a charge of +1, by 0.24 and 1.43 eV in PBEsol. Its other charges were started only there, and on another site its levels may differ.", "VASP then ran HSE06 on three of the defect's structures and on the perfect cell, with the atoms held. Those are the states that were stable in r²SCAN or might become so, and the hybrid hasn't tested any other charge. The valence-band top is the perfect cell's highest level, moved by r²SCAN's step from its k-point to the true top, and the gap of 7.5 eV is HSE06's by our DFT code.", "As the Fermi level rises through the gap, the defect's charge goes from +1 to −1. (+1/−1) lies 5.67 eV above the valence-band top and 1.84 eV below the conduction-band bottom. It takes more than one electron at once (negative U), and there the charge 0 lies 0.49 eV higher.", "Counting from the valence-band top, the study from r²SCAN's energies, in the same gap, has (+1/−1) at 5.62 eV.", "At a charge of +1, it has 4 O at 1.60 to 1.64 Å, where B had 4 O at 1.45 to 1.50 Å. At a charge of −1, it has 3 O at 1.68 to 1.75 Å, where B had 4 O at 1.45 to 1.50 Å (of which 1 O is now 3.10 Å away), and lies 1.3 Å off the site.", "HSE06 often makes so wide a gap too narrow, by a few tenths of an eV or, in the widest, by over 2 eV, so levels may lie further from one edge or both than is given, and one just inside the true gap may be missed."], "on_the_method": {"known_error": "Twenty donors' levels were 0.13 eV from measured ones on average, but the eight deeper than 0.1 eV were 0.3 off and the worst 1.2."}}, "run_times": {"this_property": ["Our DFT code, r²SCAN single point (66 atoms, 16 k-points): 10 s on 16 vCPUs (AMD EPYC).", "Our DFT code, HSE06 single point with band energies (66 atoms, 9 k-points, bands at 1 k-point): 3.3 min on 16 vCPUs (AMD EPYC).", "Our DFT code, r²SCAN single point with band energies (66 atoms, 30 k-points, bands at 4 k-points): 13 s on 16 vCPUs (AMD EPYC).", "Our DFT code, r²SCAN DFPT Γ-point phonons, permittivity and Born charges with their ground state (66 atoms, 16 k-points, further k-points of its own for the field's response): 4.1 min on 16 vCPUs (AMD EPYC).", "pydefect, finite-size charge corrections, 16 runs: 2 to 5 s each on 4 vCPUs, summing to 54 s.", "Its runs, timed or not, include those on the perfect crystal, and the semilocal search for the defect's structures."]}}